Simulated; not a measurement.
{"formula": "YMgAlSe4", "space_group": "Imma", "property": "point defect", "of": {"defect": "Li on Mg's site"}, "method": {"name": "r²SCAN+rVV10 supercell at one k-point, searched from several starting structures in PBEsol, corrected for its size, and set against HSE06's band edges", "program": "VASP 6.6.1, with our DFT code for the band edges and the permittivity, and pydefect 0.10.1 for the correction", "known_error": "Twenty-four acceptors' levels were 0.26 eV from measured ones on average, and mostly too deep, and localised holes were up to 0.8 eV too deep; formation energies were 0.5 eV off for Schottky and Frenkel pairs, nearly all in halides, and a like calculation of neutral oxygen vacancies was 0.8 eV off."}, "notes": ["Charges from +1 to −1 were calculated, in a supercell of 56 atoms whose images lie 11.1 Å apart. There, at one mean-value k-point, away from Γ, VASP relaxed eight defect structures with PBEsol, and then, with r²SCAN+rVV10, the best at each charge that the defect held. A relaxation stops, often at its first step in the second functional, once it is predicted to gain under 4 meV more in the first or 8 meV in the second, and that gain is counted. One that runs out of steps may have up to 50 meV left. The size correction (after Kumagai and Oba) uses a static permittivity of 11.8 to 13.5 by axis.", "Only the nearest neighbours are listed, so longer bonds may be left out."], "caution": "Some of these results are doubtful; see the notes after them.", "structure": {"cell": {"a": 7.867, "b": 7.874, "c": 11.121}, "sites": [["Y", "4c", 0.25, 0.25, 0.25], ["Mg", "4a", 0, 0, 0], ["Al", "4e", 0, 0.25, 0.619], ["Se", "8h", 0, 0.0065, 0.7524], ["Se", "8i", 0.2408, 0.25, 0.9963]], "relaxed_in": "r²SCAN+rVV10", "starting_structure": "a calculated one from the Alexandria database"}, "values": {"host_band_gap_eV": 1.4, "stable_charges": [0, -1], "further_charges_may_be_stable": true, "transition_levels": [{"charges": "0/-1", "above_valence_band_eV": 0.41, "below_conduction_band_eV": 0.99, "kind": "hole localised at the defect"}], "formation_energy_with_fermi_level_at_valence_band_top_eV": {"0": 1.15, "-1": 1.56}, "formation_energy_with_fermi_level_in_mid_gap_eV": 0.86, "growth_for_these_energies": {"favours_the_defect": "most", "chemical_potentials_from_elements_at_0_K_eV": {"Li": -2.31, "Mg": -2.71}, "in_equilibrium_with": ["the phases into which the crystal would decompose, in its place", "solid MgSe from the Materials Project", "solid Y₂Se₃ from the Materials Project", "solid MgAl₂Se₄ (structure by analogy)", "solid Y₈Se₁₅ (structure by analogy)", "solid LiAlSe₂ from the Materials Project"]}, "unpaired_electrons": {"0": 1, "-1": 0}, "capture_of_a_carrier": {"charge_before": 0, "captures": "electron", "zero_phonon_line_eV": 0.99, "relaxation_energy_eV": 0.61, "mean_phonon_energy_meV": 26, "huang_rhys_factor": 23.1, "classical_barrier_to_nonradiative_capture_eV": 0.06, "emission_peak_if_radiative_eV": null, "emission_width_at_300_K_eV": null}}, "ground_state": {"method": "r²SCAN+rVV10", "program": "our DFT code", "energy_above_hull_meV_per_atom": 58, "magnetic_order": "none"}, "notes_on_the_results": {"notes": ["Aligned by the mean electrostatic potential, HSE06's valence-band top lies 0.32 eV below r²SCAN+rVV10's, and its conduction-band bottom 0.05 eV above r²SCAN+rVV10's, whose gap is 1.03 eV with the supercell's settings. Unless it is said below, a deep level stays put while those edges move, so its depth changes by that edge's shift.", "At the level (0/−1) the hole is localised on a single Se (one with 1 Al, 1 Li, 1 Mg and 1 Y neighbours). Its energy is taken from the orbital that it empties, in the distorted cell with that orbital filled, since r²SCAN would spread it out, and moves with the valence-band top from r²SCAN to HSE06. It isn't known whether the defect can turn positive, since no starting structure put a second hole into the first one's distortion.", "At a charge of −1, it has 6 Se at 2.70 to 2.80 Å, where Mg had 6 Se at 2.74 Å. At a charge of 0 the defect has the localised hole. 63% of its orbital is on one Se, with 14% on another Se nearby. The first Se's bond to Al, of 2.37 Å, lengthens by 0.07 Å, its bond to Mg, of 2.71 Å, lengthens by 0.11 Å, its bond to Y, of 2.79 Å, lengthens by 0.17 Å, and its bond to Li, of 2.80 Å, lengthens by 0.55 Å. The Se moves 0.35 Å relative to those neighbours.", "These energies put the crystal 58 meV per atom above its competing phases of other formulas, so it is taken as level with them, which narrows the chemical potentials' range or fixes them.", "At a charge of 0 the defect can capture an electron from the conduction-band bottom, which frees 0.99 eV. The atoms then move, by 4.1 amu^½ Å in mass-weighted distance, and give 0.61 eV to phonons, so the emission peaks at 0.38 eV. Of that relaxation, 0.14 eV is the correction for the cell's size, mostly for the ions' polarisation beyond it. The motion and its forces are only those within the cell. By the forces that set off that motion, the phonons' mean energy is 26 meV, and so the Huang–Rhys factor is 23. That makes the band 0.30 eV wide at half its height in the cold, and 0.43 eV at 300 K. The two states' parabolas cross 0.06 eV up, which is the classical barrier to capture without light. Any error in HSE06's gap passes into these energies. Stiff modes rule the phonons' mean energy, so the Huang–Rhys factor is a lower bound. By these energies so much of what the capture frees goes to phonons that it would hardly give light, so its peak and width are only for information. In our tests in GaN, this method's emission peaks were 0.15 to 0.9 eV too low.", "No growth is in equilibrium with so unstable a crystal. Its own atoms' chemical potentials are on average 0.06 eV higher than those that are used, and one element's may be many times that, which would shift the formation energies, but not the levels.", "The remaining notes are on the crystal's structure and ground state.", "At its size, the gap in r²SCAN+rVV10 is typically 20 to 40% too narrow, by our tests, and can be under half the real one."]}, "run_times": {"this_property": ["Our DFT code, r²SCAN single point, 2 runs (14 atoms): 8 s (3×3×3 k-mesh) and 18 s (5×5×5 k-mesh) on 4 vCPUs (AMD EPYC).", "Our DFT code, r²SCAN single point with band energies (14 atoms, 3×3×3 k-mesh, bands at 47 k-points): 10 s on 16 vCPUs (AMD EPYC).", "Our DFT code, r²SCAN single point with band energies, 2 runs (14 atoms): 11 s (3×3×3 k-mesh, bands at 5 k-points) and 13 s (4×4×4 k-mesh, bands at 4 k-points) on 4 vCPUs.", "Our DFT code, HSE06 single point (14 atoms, 48 k-points): 2.2 min on 16 vCPUs (Intel Xeon).", "Our DFT code, r²SCAN DFPT Γ-point phonons, permittivity and Born charges with their ground state (14 atoms, 72 k-points, further k-points of its own for the field's response): 60 s on 16 vCPUs (AMD EPYC).", "pydefect, finite-size charge corrections, 11 runs: 2 to 4 s each on 4 vCPUs (Intel Xeon), summing to 26 s.", "Its runs, timed or not, include those on the perfect crystal, and any on an element, but not those behind its hull of competing phases."]}}